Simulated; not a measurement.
{"formula": "Ce2GeNbN5", "space_group": "Cmc2_1", "property": "Bader charges", "method": {"name": "r²SCAN, with Bader's analysis of the density", "program": "our DFT code", "known_error": "In our tests on over 100 crystals, our DFT code's and VASP's mean charges of an element differed by 0.01 e in the median, and by about 0.3 e at most, in perchlorates, where our DFT code's match a calculation with all the electrons."}, "notes": ["A Bader charge is not an oxidation state: in a salt it's usually smaller, and in an alloy it also counts how the atoms share the space.", "Our own script averages the atoms' charges, and gives any maximum of the density on a bond between two like atoms of a non-metal or metalloid to those atoms.", "Electrons between the atoms, as in an electride, count as an atom's unless the density has a maximum there.", "The remaining notes are on the crystal's structure and ground state.", "r²SCAN leaves the 4f electron of trivalent Ce at the Fermi level, which can make an insulator a metal. A partly filled 4f shell has several states in r²SCAN, and a calculation can end in one that is up to 0.1 eV per atom above the lowest.", "r²SCAN can give a metal moments that are too large, or that the real one lacks, and can choose the wrong order."], "caution": "The crystal's structure or ground state is in some doubt; see the notes after the results.", "structure": {"cell": {"a": 3.214, "b": 13.874, "c": 10.427}, "sites": [["Ce", "4a", 0, 0.1214, 0], ["Ce", "4a", 0, 0.1345, 0.4415], ["Ge", "4a", 0, 0.4945, 0.243], ["Nb", "4a", 0, 0.2278, 0.7144], ["N", "4a", 0, 0.0569, 0.6771], ["N", "4a", 0, 0.2836, 0.0778], ["N", "4a", 0, 0.2943, 0.3489], ["N", "4a", 0, 0.3692, 0.7079], ["N", "4a", 0, 0.5004, 0.4211]], "relaxed_in": "r²SCAN", "starting_structure": "a calculated one from the Alexandria database"}, "values": {"mean_charges_e": {"Ce": 1.91, "Ge": 1.99, "Nb": 2.26, "N": -1.61}, "mean_basin_volumes_Å3": {"Ce": 16.3, "Ge": 8.8, "Nb": 10.5, "N": 12.9}}, "ground_state": {"method": "r²SCAN", "program": "our DFT code", "energy_above_hull_meV_per_atom": 52, "magnetic_order": "antiferromagnetic", "kind_of_order_is_decided_in_this_method": false}, "notes_on_the_results": {"notes": ["The remaining notes are on the crystal's structure and ground state.", "The magnetic order is undecided, since the lowest states are too close to rank with confidence."]}, "run_times": {"this_property": ["Our DFT code, r²SCAN single point with Bader charges (18 atoms, 432 k-points, spin-polarised): 2.5 min on 16 vCPUs (Intel Xeon)."]}}